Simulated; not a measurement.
{"formula": "KUVO6", "space_group": "P2_1/c", "property": "refractive index and optical absorption", "method": {"name": "r²SCAN by independent particles, moved to HSE06's gap, without excitons, local fields, phonons or spin–orbit coupling", "program": "dft", "known_error": "In our tests on 54 crystals with direct gaps over 1.2 eV, it missed the refractive index measured below the gap by 3% on average, while Abbe numbers were about a quarter too high, and absorption near the edge was often only half the measured."}, "notes": ["The onsets share the error of HSE06's gap.", "The remaining notes are on the crystal's structure and ground state.", "Where empty 5f levels set the gap, that in r²SCAN can be far narrower than a hybrid functional's, and we haven't tested it against measurement.", "With spin–orbit coupling a gap in r²SCAN is usually too narrow, so it needn't be nearer the real one than the gap without."], "caution": "Some of these results are doubtful; see the notes after them.", "values": {"refractive_index_at_long_wavelengths": 1.94, "electronic_permittivity": 3.75, "refractive_index_at_589_nm": 2.0, "refractive_index_at_589_nm_by_polarisation": {"at 30° from c": 1.97, "along b": 1.99, "at 18° from a": 2.02}, "birefringence_at_long_wavelengths": 0.063, "birefringence_at_589_nm": 0.049, "abbe_number": 21, "onset_of_direct_absorption_at_1_per_μm_eV": 3.89, "onset_above_band_gap_eV": 0.01, "onset_of_direct_absorption_at_10_per_μm_eV": 4.22, "direct_absorption_at_589_nm_per_μm": 0, "efficiency_of_an_ideal_solar_cell_0.5_μm_thick_by_direct_absorption_percent": 0.1}, "measured": ["Measured: refractive index 1.98 (at 589 nm, middle principal value).", "Measured: refractive index 2.1 (at 589 nm, greatest principal value).", "Measured: refractive index 1.71 (at 589 nm, least principal value)."], "structure": {"cell": {"a": 6.705, "b": 8.347, "c": 10.482, "beta": 102.4}, "sites": [["K", "4e", 0.0354, 0.2103, 0.3414], ["U", "4e", 0.4862, 0.0217, 0.1805], ["V", "4e", 0.3805, 0.6464, 0.9477], ["O", "4e", 0.1426, 0.6276, 0.9488], ["O", "4e", 0.2195, 0.074, 0.135], ["O", "4e", 0.2466, 0.0306, 0.7722], ["O", "4e", 0.4014, 0.7088, 0.7845], ["O", "4e", 0.4588, 0.0617, 0.3951], ["O", "4e", 0.4572, 0.6561, 0.5058]], "relaxed_in": "r²SCAN", "starting_structure": "a calculated one from the Materials Project"}, "ground_state": {"method": "r²SCAN", "program": "dft", "energy_above_hull_meV_per_atom": 0, "magnetic_order": "none"}, "notes_on_the_results": {"notes": ["Every transition is moved up by 1.50 eV, which makes the least direct gap 3.88 eV, as in HSE06. That is also its band gap.", "The transition across r²SCAN's least direct gap, at Γ, is weak: its Kane energy 2|p|²/m is 0.23 eV, as a mean over polarisations. That is summed over the 2 transitions within about 0.03 eV of the lowest. The first transition at that point whose mean Kane energy is 1 eV or more lies 2.49 eV higher.", "Some polarisation reaches 1 per μm at 3.88 eV, and at 4.36 eV all of them do, a spread of 0.48 eV. The first polarisation lies nearly perpendicular to the ab plane and the last perpendicular to the bc plane, 80° apart.", "Up to 11 eV, the mean ε₂, smoothed by 0.1 eV, has peaks of 3.3 at 5.0 eV, 3.0 at 6.4 eV, 4.3 at 8.6 eV and 3.2 at 9.6 eV.", "With an empty 5f shell, the real absorption can begin far under HSE06's gap. UO₃'s begins about 1 eV under it (Wei et al., Chem. Sci. 16, 6744, 2025), and uranyl salts absorb from 2.5 eV (Skrodzki et al., Sci. Rep. 8, 11629, 2018), though our HSE06 gives UO₂F₂ a gap of 5.0 eV. If p, d or f levels of uranium form a band edge, spin–orbit coupling mixes them, which can brighten a weak or forbidden transition, though not one that parity forbids, and can shrink the spread between polarisations. r²SCAN misplaces the f levels of uranium, so the transitions from or to them are unreliable.", "Spin–orbit coupling, which is left out, narrows the least direct gap by 0.27 eV, and may move the onsets by as much.", "A uranyl group also absorbs light from about 2.5 eV (Skrodzki et al., 2018, Sci. Rep. 8, 11629), by an excitation within the group, which a band gap leaves out.", "The remaining notes are on the crystal's structure and ground state.", "The ground state's band edges weren't searched for again with spin–orbit coupling, so its gap with that may be too wide."]}, "run_times": {"this_property": ["HSE06 single point with band energies (36 atoms, 24 k-points, bands at 4 k-points): 4.7 min on 32 vCPUs (AMD EPYC).", "r²SCAN single point with independent-particle optics (36 atoms, 36 k-points, 330 bands, k·p interpolation between the k-points): 75 s on 16 vCPUs (AMD EPYC).", "r²SCAN single point with independent-particle optics (36 atoms, 36 k-points, 1 k-point for the optics, 121 empty bands): 41 s on 16 vCPUs (AMD EPYC).", "Together these used 3.0 vCPU-hours."]}}